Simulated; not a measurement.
{"material": "Cr₃Ga on InAs(110)", "family": "metallic compounds on III–V and II–VI semiconductors", "design": {"semiconductor": "InAs", "face": "(110)", "contact": "Cr3Ga"}, "name": "Cr₃Ga on InAs(110)", "semiconductor": "InAs", "semiconductor_face": "(110)", "contact": "Cr3Ga", "contact_structure": "relaxed from COD 1524415", "contact_space_group": "Pm-3n", "spin": "none, so any magnetic order is left out", "terminating_element": null, "segregated_element": null, "method": "Periodic cells of alternating semiconductor and contact, each with two interfaces and its own orientation of the contact, which takes the strain. The learned potential PET-MAD chose each cell's endings and arrangement. Our DFT code then relaxed all but the semiconductor's middle in r²SCAN (PAW, 480 eV). A barrier joins r²SCAN's Fermi level to the bulk's HSE06 band edges through the electrostatic potential in that middle, with spin–orbit coupling in the valence edge. It and the interface energy are means of the cell's two interfaces. The interface energy is against the bulk semiconductor and the strained contact, whose strain energy is the learned potential's, at the chemical potentials given, which are in the middle of any range that is left free, and against the pure element for any added atoms. That with no reservoir has each cell at the potentials that favour it least, of those that the two crystals allow. A relaxation has settled once its forces are under 0.12 eV/Å and the next step promises under 0.03 eV, or once they are under 0.35 eV/Å and two steps have gained under 0.03 eV.", "check_against_measurements": {"summary": "This method failed its comparison with measurements on such contacts. Against 47 published barriers of cleanly laid contacts on III–V crystals, nearly all pure metals and two on an antimony-covered face, it was 0.30 eV off (root mean square), and 0.19 eV too low on average. The difference between two contacts on one crystal was 0.22 eV off, which is worse than the 0.17 eV of predicting none, though the difference between two semiconductors under one metal did beat that. These compounds, the ordered alloys and interface energies are unchecked. So these values are this method's, and aren't known to be a real contact's.", "properties": {}}, "notes": ["arsenic's chemical potential is against its layers as r²SCAN relaxed them, which lie much further apart than in grey arsenic", "every interface is clean and at 0 K; the search lets the outer 3 to 4 Å of each crystal mix, which for a reactive metal can take up most or all of the contact, as that may be only 11 Å thick", "the search is short and can miss the lowest arrangement, and the barriers have no image lowering or band bending", "the k-mesh is shifted to leave out the zone's centre, so states at a band's very edge aren't sampled; a negative barrier means that the Fermi level lies in the band, and its size is rough", "VASP supplied the band edges' small steps from the k-mesh to the true extrema, and the spin–orbit shift"], "caution": "Some of these results are doubtful; see the notes after them.", "electron_barrier_eV": -0.36, "hole_barrier_eV": 0.61, "hse06_band_gap_eV": 0.25, "interface_energy_J_per_m2": 1.44, "interface_energy_with_no_reservoir_J_per_m2": 1.65, "values_are": "means over the cells", "cells_without_a_result": 0, "barrier_standard_error_eV": 0.13, "barrier_standard_error_is": "from the difference between a cell's two interfaces", "chemical_potentials_against_the_elements_eV": {"In": -0.39, "As": -0.39, "Cr": -0.03, "Ga": -0.1}, "cells": [{"contact_face": "(100)", "contact_strains_percent": [0.6, -5.1], "area_angstrom2": 79.1, "formula": "As38Cr80Ga29In36", "electron_barrier_eV": -0.42, "hole_barrier_eV": 0.67, "interface_energy_J_per_m2": 1.77, "k_mesh": [4, 2, 1], "largest_force_eV_per_angstrom": 0.114, "relaxation_settled": true, "thickest_mixed_layer_angstrom": 0.2, "contact_atoms": 109, "contact_atoms_over_3.6_angstrom_from_the_semiconductors": 78, "structure_from_the_learned_potential": {"lattice_angstrom": [[0.0, 6.108, 0.0], [-12.957, 0.0, 0.0], [-5.498, 0.086, 42.227]], "species": ["Ga", "Ga", "Ga", "Ga", "Cr", "Cr", "Cr", "Cr", "Cr", "Cr", "Cr", "Cr", "Cr", "Cr", "Cr", "Cr", "Cr", "Cr", "Cr", "Cr", "Cr", "Cr", "Cr", "Cr", "Ga", "Ga", "Ga", "Ga", "As", "Ga", "In", "As", "As", "In", "In", "In", "As", "As", "In", "As", "In", "As", "In", "As", "As", "In", "In", "In", "As", "In", "As", "In", "As", "In", "As", "In", "As", "In", "As", "In", "As", "In", "As", "In", "As", "In", "As", "In", "As", "In", "As", "In", "As", "In", "As", "In", "As", "In", "As", "In", "As", "In", "As", "In", "As", "In", "As", "In", "As", "In", "As", "As", "In", "As", "In", "In", "In", "As", "In", "As", "As", "As", "As", "Ga", "Ga", "Ga", "Ga", "Cr", "Cr", "Cr", "Cr", "Cr", "Cr", "Cr", "Cr", "Cr", "Cr", "Cr", "Cr", "Cr", "Cr", "Cr", "Cr", "Cr", "Cr", "Cr", "Cr", "Ga", "Ga", "Ga", "Ga", "Cr", "Cr", "Cr", "Cr", "Cr", "Cr", "Cr", "Cr", "Cr", "Cr", "Cr", "Cr", "Ga", "Ga", "Ga", "Ga", "Cr", "Cr", "Cr", "Cr", "Cr", "Cr", "Cr", "Cr", "Cr", "Cr", "Cr", "Cr", "Ga", "Ga", "Ga", "Ga", "Cr", "Cr", "Cr", "Cr", "Cr", "Cr", "Cr", "Cr", "Cr", "Cr", "Cr", "Cr", "Ga", "Ga", "Ga", "Ga", "Cr", "Cr", "Cr", "Cr"], "cartesian_positions_angstrom": [[-0.092, 1.599, -16.56], [-6.581, 1.582, -16.511], [-9.832, 4.617, -16.512], [-3.318, 4.656, -16.473], [-9.027, 0.849, -16.46], [-4.127, 2.325, -16.441], [-5.784, 3.917, -16.436], [-2.538, 0.884, -16.444], [-7.379, 5.36, -16.427], [-10.616, 2.297, -16.425], [-0.878, 5.374, -16.416], [-12.266, 3.923, -16.412], [-11.42, 0.091, -15.322], [-1.697, 3.11, -15.277], [-8.187, 3.11, -15.263], [-4.97, 0.05, -15.254], [-0.939, 0.858, -14.365], [-9.015, 5.379, -14.34], [-4.216, 3.872, -14.311], [-5.755, 2.32, -14.286], [-7.411, 0.854, -14.258], [-12.252, 2.263, -14.262], [-2.472, 5.433, -14.212], [-10.677, 3.889, -14.219], [-9.717, 1.64, -14.04], [-3.38, 1.566, -14.02], [-6.612, 4.603, -14.003], [-0.08, 4.661, -13.986], [-2.23, 3.464, -12.801], [-11.096, 5.928, -12.751], [-4.523, 5.649, -12.162], [-11.308, 2.236, -12.051], [-6.285, 1.583, -11.993], [-8.266, 5.775, -11.819], [-1.212, 0.541, -11.571], [-2.006, 2.895, -9.829], [-0.088, 4.752, -9.805], [-4.193, 4.484, -9.754], [-6.365, 2.999, -9.699], [-8.538, 4.54, -9.579], [-10.869, 3.284, -9.596], [-10.835, 1.544, -7.606], [-4.272, 6.045, -7.582], [-6.426, 1.487, -7.558], [-2.173, 1.529, -7.546], [-0.052, 6.102, -7.535], [-8.631, 0.078, -7.491], [-10.797, 3.054, -5.399], [0.0, 4.581, -5.399], [-6.478, 3.054, -5.399], [-8.638, 4.581, -5.399], [-2.16, 3.054, -5.399], [-4.319, 4.581, -5.399], [-8.638, 0.0, -3.239], [-10.797, 1.527, -3.239], [-4.319, 0.0, -3.239], [-6.478, 1.527, -3.239], [0.0, 0.0, -3.239], [-2.16, 1.527, -3.239], [-6.478, 3.054, -1.08], [-8.638, 4.581, -1.08], [-2.16, 3.054, -1.08], [-4.319, 4.581, -1.08], [-10.797, 3.054, -1.08], [0.0, 4.581, -1.08], [-4.319, 0.0, 1.08], [-6.478, 1.527, 1.08], [0.0, 0.0, 1.08], [-2.16, 1.527, 1.08], [-8.638, 0.0, 1.08], [-10.797, 1.527, 1.08], [-2.16, 3.054, 3.239], [-4.319, 4.581, 3.239], [-10.797, 3.054, 3.239], [0.0, 4.581, 3.239], [-6.478, 3.054, 3.239], [-8.638, 4.581, 3.239], [0.0, 0.0, 5.399], [-2.16, 1.527, 5.399], [-8.638, 0.0, 5.399], [-10.797, 1.527, 5.399], [-4.319, 0.0, 5.399], [-6.478, 1.527, 5.399], [-10.801, 3.144, 7.476], [-4.343, 4.558, 7.518], [-2.209, 3.059, 7.525], [-8.597, 4.55, 7.571], [-6.448, 2.986, 7.581], [-0.042, 4.629, 7.646], [-0.098, 0.338, 9.604], [-10.693, 1.552, 9.591], [-6.333, 1.358, 9.71], [-8.548, 6.038, 9.739], [-2.342, 1.694, 9.786], [-4.166, 5.859, 9.815], [-3.286, 3.625, 11.629], [-10.368, 2.978, 11.74], [-8.149, 4.584, 12.035], [-6.511, 2.467, 12.097], [-0.59, 5.831, 12.228], [-0.229, 2.775, 12.771], [-4.303, 0.354, 12.933], [-10.61, 0.274, 12.974], [-5.656, 4.673, 14.093], [-8.757, 1.759, 14.115], [-2.354, 1.68, 14.156], [-12.112, 4.676, 14.216], [-9.688, 4.068, 14.249], [-12.935, 0.881, 14.293], [-4.724, 2.434, 14.302], [-1.604, 5.411, 14.313], [-11.209, 2.419, 14.307], [-7.952, 5.53, 14.337], [-3.259, 3.983, 14.422], [-6.427, 0.888, 14.408], [-0.762, 3.178, 15.32], [-7.199, 3.223, 15.365], [-10.452, 0.155, 15.39], [-3.978, 0.122, 15.414], [-9.636, 2.41, 16.502], [-1.559, 0.93, 16.521], [-3.151, 2.398, 16.529], [-12.887, 5.442, 16.53], [-6.392, 5.467, 16.53], [-4.794, 4.013, 16.535], [-11.273, 3.989, 16.53], [-8.039, 0.962, 16.531], [-12.083, 1.666, 16.542], [-8.842, 4.739, 16.552], [-5.582, 1.688, 16.584], [-2.345, 4.712, 16.623], [-3.982, 0.141, 17.689], [-0.728, 3.182, 17.668], [-10.46, 0.151, 17.685], [-7.225, 3.21, 17.633], [-1.538, 5.46, 18.87], [-11.263, 2.407, 18.836], [-8.028, 5.467, 18.85], [-4.781, 2.409, 18.86], [-12.887, 0.936, 18.842], [-9.653, 4.0, 18.843], [-6.42, 0.938, 18.855], [-3.179, 3.984, 18.872], [-2.355, 1.668, 18.842], [-12.076, 4.724, 18.843], [-8.837, 1.685, 18.837], [-5.607, 4.723, 18.847], [-3.978, 0.143, 20.016], [-0.739, 3.199, 20.004], [-10.456, 0.148, 20.01], [-7.223, 3.203, 20.014], [-1.547, 0.94, 21.153], [-11.269, 3.997, 21.157], [-8.033, 0.942, 21.152], [-4.791, 3.995, 21.158], [-3.17, 2.404, 21.154], [-12.882, 5.459, 21.159], [-9.647, 2.405, 21.153], [-6.411, 5.458, 21.158], [-2.356, 4.724, 21.162], [-12.076, 1.675, 21.148], [-8.842, 4.727, 21.157], [-5.602, 1.672, 21.147], [-3.982, 0.145, 22.293], [-0.735, 3.199, 22.3], [-10.46, 0.148, 22.299], [-7.22, 3.202, 22.296], [-1.539, 5.465, 23.454], [-11.259, 2.411, 23.451], [-8.024, 5.464, 23.461], [-4.779, 2.415, 23.431], [-12.894, 0.937, 23.45], [-9.653, 3.994, 23.466], [-6.423, 0.934, 23.435], [-3.179, 3.989, 23.45], [-2.359, 1.676, 23.465], [-12.074, 4.73, 23.476], [-8.843, 1.672, 23.467], [-5.6, 4.728, 23.479], [-3.972, 0.142, 24.629], [-0.738, 3.197, 24.645], [-10.452, 0.142, 24.67], [-7.229, 3.206, 24.636]]}, "structure_relaxed_in_r2scan": {"lattice_angstrom": [[0.0, 6.108, 0.0], [-12.957, 0.0, 0.0], [-5.467, 0.051, 42.256]], "species": ["Ga", "Ga", "Ga", "Ga", "Cr", "Cr", "Cr", "Cr", "Cr", "Cr", "Cr", "Cr", "Cr", "Cr", "Cr", "Cr", "Cr", "Cr", "Cr", "Cr", "Cr", "Cr", "Cr", "Cr", "Ga", "Ga", "Ga", "Ga", "As", "Ga", "In", "As", "As", "In", "In", "In", "As", "As", "In", "As", "In", "As", "In", "As", "As", "In", "In", "In", "As", "In", "As", "In", "As", "In", "As", "In", "As", "In", "As", "In", "As", "In", "As", "In", "As", "In", "As", "In", "As", "In", "As", "In", "As", "In", "As", "In", "As", "In", "As", "In", "As", "In", "As", "In", "As", "In", "As", "In", "As", "In", "As", "As", "In", "As", "In", "In", "In", "As", "In", "As", "As", "As", "As", "Ga", "Ga", "Ga", "Ga", "Cr", "Cr", "Cr", "Cr", "Cr", "Cr", "Cr", "Cr", "Cr", "Cr", "Cr", "Cr", "Cr", "Cr", "Cr", "Cr", "Cr", "Cr", "Cr", "Cr", "Ga", "Ga", "Ga", "Ga", "Cr", "Cr", "Cr", "Cr", "Cr", "Cr", "Cr", "Cr", "Cr", "Cr", "Cr", "Cr", "Ga", "Ga", "Ga", "Ga", "Cr", "Cr", "Cr", "Cr", "Cr", "Cr", "Cr", "Cr", "Cr", "Cr", "Cr", "Cr", "Ga", "Ga", "Ga", "Ga", "Cr", "Cr", "Cr", "Cr", "Cr", "Cr", "Cr", "Cr", "Cr", "Cr", "Cr", "Cr", "Ga", "Ga", "Ga", "Ga", "Cr", "Cr", "Cr", "Cr"], "cartesian_positions_angstrom": [[-0.116, 1.642, -16.569], [-6.616, 1.62, -16.51], [-9.861, 4.649, -16.514], [-3.352, 4.705, -16.474], [-9.059, 0.882, -16.465], [-4.162, 2.374, -16.469], [-5.82, 3.964, -16.465], [-2.587, 0.917, -16.464], [-7.407, 5.397, -16.441], [-10.647, 2.338, -16.42], [-0.912, 5.421, -16.441], [-12.293, 3.955, -16.423], [-11.443, 0.125, -15.312], [-1.743, 3.135, -15.329], [-8.206, 3.155, -15.266], [-5.014, 0.091, -15.293], [-1.002, 0.939, -14.391], [-8.994, 5.397, -14.366], [-4.271, 3.898, -14.32], [-5.781, 2.362, -14.306], [-7.464, 0.888, -14.237], [-12.294, 2.237, -14.205], [-2.506, 5.479, -14.17], [-10.721, 3.976, -14.184], [-9.757, 1.696, -14.055], [-3.443, 1.596, -14.057], [-6.619, 4.649, -14.006], [-0.122, 4.702, -14.06], [-2.261, 3.473, -12.837], [-11.096, 5.914, -12.665], [-4.454, 5.606, -12.084], [-11.264, 2.206, -12.015], [-6.203, 1.525, -11.987], [-8.278, 5.885, -11.822], [-1.185, 0.636, -11.633], [-1.947, 2.818, -9.821], [-0.104, 4.784, -9.868], [-4.153, 4.411, -9.72], [-6.362, 2.976, -9.729], [-8.536, 4.542, -9.627], [-10.886, 3.32, -9.6], [-10.825, 1.554, -7.604], [-4.271, 6.03, -7.605], [-6.424, 1.486, -7.556], [-2.172, 1.513, -7.505], [-0.045, 6.091, -7.574], [-8.625, 0.061, -7.526], [-10.797, 3.054, -5.399], [0.0, 4.581, -5.399], [-6.478, 3.054, -5.399], [-8.638, 4.581, -5.399], [-2.16, 3.054, -5.399], [-4.319, 4.581, -5.399], [-8.638, 0.0, -3.239], [-10.797, 1.527, -3.239], [-4.319, 0.0, -3.239], [-6.478, 1.527, -3.239], [0.0, 0.0, -3.239], [-2.16, 1.527, -3.239], [-6.478, 3.054, -1.08], [-8.638, 4.581, -1.08], [-2.16, 3.054, -1.08], [-4.319, 4.581, -1.08], [-10.797, 3.054, -1.08], [0.0, 4.581, -1.08], [-4.319, 0.0, 1.08], [-6.478, 1.527, 1.08], [0.0, 0.0, 1.08], [-2.16, 1.527, 1.08], [-8.638, 0.0, 1.08], [-10.797, 1.527, 1.08], [-2.16, 3.054, 3.239], [-4.319, 4.581, 3.239], [-10.797, 3.054, 3.239], [0.0, 4.581, 3.239], [-6.478, 3.054, 3.239], [-8.638, 4.581, 3.239], [0.0, 0.0, 5.399], [-2.16, 1.527, 5.399], [-8.638, 0.0, 5.399], [-10.797, 1.527, 5.399], [-4.319, 0.0, 5.399], [-6.478, 1.527, 5.399], [-10.8, 3.141, 7.492], [-4.35, 4.564, 7.505], [-2.226, 3.039, 7.569], [-8.596, 4.558, 7.569], [-6.447, 2.976, 7.607], [-0.047, 4.63, 7.628], [-0.099, 0.346, 9.59], [-10.691, 1.561, 9.605], [-6.309, 1.304, 9.69], [-8.547, 6.022, 9.773], [-2.331, 1.714, 9.852], [-4.109, 5.805, 9.852], [-3.252, 3.671, 11.697], [-10.397, 3.068, 11.72], [-8.121, 4.534, 12.028], [-6.509, 2.404, 12.067], [-0.412, 5.654, 12.168], [-0.2, 2.754, 12.796], [-4.249, 0.316, 12.948], [-10.659, 0.262, 12.953], [-5.665, 4.673, 14.104], [-8.758, 1.766, 14.139], [-2.353, 1.649, 14.204], [-12.094, 4.674, 14.297], [-9.656, 4.101, 14.18], [-12.956, 0.875, 14.234], [-4.732, 2.421, 14.238], [-1.626, 5.334, 14.178], [-11.197, 2.426, 14.248], [-7.941, 5.541, 14.317], [-3.263, 3.987, 14.449], [-6.425, 0.913, 14.414], [-0.779, 3.188, 15.367], [-7.196, 3.216, 15.379], [-10.437, 0.172, 15.404], [-3.994, 0.107, 15.469], [-9.635, 2.415, 16.506], [-1.552, 0.951, 16.549], [-3.15, 2.421, 16.534], [-12.884, 5.466, 16.546], [-6.389, 5.488, 16.541], [-4.803, 4.013, 16.545], [-11.268, 3.993, 16.567], [-8.034, 0.956, 16.534], [-12.082, 1.68, 16.509], [-8.833, 4.732, 16.529], [-5.575, 1.703, 16.587], [-2.33, 4.742, 16.617], [-3.985, 0.15, 17.694], [-0.728, 3.188, 17.663], [-10.459, 0.15, 17.658], [-7.225, 3.214, 17.644], [-1.525, 5.471, 18.882], [-11.246, 2.415, 18.825], [-8.013, 5.462, 18.843], [-4.771, 2.415, 18.867], [-12.914, 0.945, 18.826], [-9.67, 4.001, 18.842], [-6.439, 0.942, 18.858], [-3.199, 4.0, 18.878], [-2.362, 1.683, 18.858], [-12.081, 4.734, 18.861], [-8.843, 1.68, 18.842], [-5.606, 4.732, 18.865], [-3.975, 0.15, 20.041], [-0.748, 3.211, 20.026], [-10.455, 0.151, 20.024], [-7.227, 3.203, 20.022], [-1.534, 0.946, 21.169], [-11.254, 3.994, 21.163], [-8.019, 0.937, 21.151], [-4.778, 3.995, 21.173], [-3.186, 2.419, 21.166], [-12.902, 5.471, 21.165], [-9.669, 2.41, 21.154], [-6.431, 5.465, 21.174], [-2.359, 4.734, 21.185], [-12.081, 1.68, 21.143], [-8.845, 4.729, 21.168], [-5.605, 1.677, 21.156], [-3.989, 0.154, 22.31], [-0.737, 3.204, 22.307], [-10.465, 0.155, 22.297], [-7.218, 3.203, 22.295], [-1.525, 5.475, 23.482], [-11.246, 2.411, 23.466], [-8.006, 5.462, 23.478], [-4.761, 2.414, 23.448], [-12.912, 0.95, 23.463], [-9.676, 3.994, 23.488], [-6.444, 0.938, 23.455], [-3.202, 3.996, 23.477], [-2.363, 1.684, 23.484], [-12.08, 4.737, 23.473], [-8.843, 1.674, 23.462], [-5.602, 4.729, 23.491], [-3.971, 0.142, 24.66], [-0.731, 3.201, 24.664], [-10.455, 0.146, 24.674], [-7.241, 3.217, 24.654]]}}, {"contact_face": "(110)", "contact_strains_percent": [-5.1, -5.1], "area_angstrom2": 52.8, "formula": "As27Cr48Ga14In22", "electron_barrier_eV": -0.3, "hole_barrier_eV": 0.54, "interface_energy_J_per_m2": 1.1, "rough_electron_barriers_at_the_semiconductors_upper_and_lower_faces_from_the_field_in_its_middle_eV": [-0.55, -0.04], "k_mesh": [4, 4, 1], "largest_force_eV_per_angstrom": 0.104, "relaxation_settled": true, "thickest_mixed_layer_angstrom": 0.3, "contact_atoms": 62, "contact_atoms_over_3.6_angstrom_from_the_semiconductors": 38, "structure_from_the_learned_potential": {"lattice_angstrom": [[4.319, 6.108, 0.0], [-4.319, 6.108, 0.0], [-3.126, -0.987, 39.209]], "species": ["Ga", "Ga", "Ga", "Ga", "Cr", "Cr", "Cr", "Cr", "Cr", "Cr", "Cr", "Cr", "Cr", "Cr", "Cr", "Cr", "As", "As", "As", "As", "In", "In", "As", "As", "In", "In", "In", "In", "As", "As", "In", "As", "In", "As", "In", "As", "In", "As", "In", "As", "In", "As", "In", "As", "In", "As", "In", "As", "In", "As", "In", "As", "In", "As", "As", "In", "In", "As", "In", "In", "As", "As", "As", "Ga", "Ga", "As", "As", "Cr", "Cr", "Cr", "Cr", "Cr", "Cr", "Cr", "Cr", "Cr", "Cr", "Cr", "Cr", "Ga", "Ga", "Ga", "Ga", "Cr", "Cr", "Cr", "Cr", "Cr", "Cr", "Cr", "Cr", "Cr", "Cr", "Cr", "Cr", "Ga", "Ga", "Ga", "Ga", "Cr", "Cr", "Cr", "Cr", "Cr", "Cr", "Cr", "Cr", "Cr", "Cr", "Cr", "Cr"], "cartesian_positions_angstrom": [[-1.194, 9.397, -16.816], [-1.194, 3.289, -16.816], [-3.356, 6.374, -16.796], [0.962, 6.374, -16.796], [3.121, 7.137, -15.86], [0.965, 8.64, -15.862], [-1.198, 7.137, -15.86], [0.965, 2.532, -15.862], [2.046, 4.823, -15.167], [-2.274, 4.823, -15.167], [-0.118, 10.932, -15.16], [-0.118, 4.825, -15.16], [-1.19, 8.694, -14.343], [-1.19, 2.586, -14.343], [-3.359, 7.092, -14.291], [0.96, 7.091, -14.29], [0.968, 9.453, -13.425], [0.968, 3.345, -13.425], [3.122, 6.312, -13.42], [-1.197, 6.311, -13.42], [1.051, 6.758, -11.328], [-3.269, 6.758, -11.328], [-0.079, 4.659, -9.87], [-0.079, 10.767, -9.871], [2.013, 9.125, -9.769], [2.013, 3.017, -9.769], [0.001, 6.074, -7.58], [0.001, 12.181, -7.58], [2.172, 7.636, -7.56], [-2.147, 7.636, -7.56], [-2.16, 9.162, -5.399], [0.0, 10.689, -5.399], [-2.16, 3.054, -5.399], [0.0, 4.581, -5.399], [-4.319, 6.108, -3.239], [-2.16, 7.635, -3.239], [0.0, 6.108, -3.239], [2.16, 7.635, -3.239], [2.16, 3.054, -1.08], [0.0, 10.689, -1.08], [-2.16, 3.054, -1.08], [0.0, 4.581, -1.08], [-4.319, 6.108, 1.08], [-2.16, 7.635, 1.08], [0.0, 6.108, 1.08], [2.16, 7.635, 1.08], [-2.16, 9.162, 3.239], [0.0, 10.689, 3.239], [-2.16, 3.054, 3.239], [0.0, 4.581, 3.239], [-4.319, 6.108, 5.399], [-2.16, 7.635, 5.399], [0.0, 6.108, 5.399], [2.16, 7.635, 5.399], [-0.005, 10.627, 7.483], [2.124, 3.045, 7.554], [2.169, 9.154, 7.571], [-0.01, 4.583, 7.595], [4.223, 6.113, 9.542], [-0.006, 6.172, 9.682], [-2.232, 7.587, 9.749], [2.146, 7.678, 9.788], [-1.027, 9.889, 11.038], [2.157, 8.398, 12.158], [-2.312, 8.149, 12.235], [0.0, 5.39, 12.292], [0.106, 11.677, 12.401], [2.17, 4.612, 13.129], [-0.036, 9.144, 13.181], [-2.132, 4.64, 13.265], [-0.036, 3.087, 13.316], [1.085, 6.904, 14.028], [-1.07, 6.887, 14.068], [3.212, 6.926, 14.07], [-3.232, 6.926, 14.156], [2.162, 3.087, 14.72], [-2.175, 3.088, 14.741], [-0.007, 10.694, 14.778], [0.006, 4.595, 14.801], [2.161, 5.352, 15.691], [-2.163, 5.354, 15.734], [-0.008, 2.334, 15.751], [-0.005, 8.436, 15.704], [2.147, 7.649, 16.591], [-2.157, 7.66, 16.592], [-0.01, 0.024, 16.59], [0.006, 6.143, 16.593], [-1.087, 9.951, 17.38], [-1.088, 3.846, 17.393], [1.075, 9.944, 17.386], [1.084, 3.852, 17.39], [-0.002, 1.549, 18.183], [-0.003, 7.659, 18.176], [2.157, 6.139, 18.172], [-2.163, 6.142, 18.178], [-2.162, 8.428, 19.064], [2.156, 8.425, 19.064], [-0.002, 11.477, 19.059], [-0.002, 5.372, 19.061], [2.157, 4.607, 19.947], [-2.162, 4.606, 19.947], [-0.003, 9.194, 19.945], [-0.003, 3.086, 19.944], [-1.085, 6.896, 20.734], [3.234, 6.895, 20.734], [1.078, 6.895, 20.735], [-3.241, 6.895, 20.734], [-0.003, 10.711, 21.533], [-0.003, 4.603, 21.534], [2.158, 3.09, 21.536], [-2.161, 3.089, 21.536]]}, "structure_relaxed_in_r2scan": {"lattice_angstrom": [[4.319, 6.108, 0.0], [-4.319, 6.108, 0.0], [-3.117, -0.977, 39.252]], "species": ["Ga", "Ga", "Ga", "Ga", "Cr", "Cr", "Cr", "Cr", "Cr", "Cr", "Cr", "Cr", "Cr", "Cr", "Cr", "Cr", "As", "As", "As", "As", "In", "In", "As", "As", "In", "In", "In", "In", "As", "As", "In", "As", "In", "As", "In", "As", "In", "As", "In", "As", "In", "As", "In", "As", "In", "As", "In", "As", "In", "As", "In", "As", "In", "As", "As", "In", "In", "As", "In", "In", "As", "As", "As", "Ga", "Ga", "As", "As", "Cr", "Cr", "Cr", "Cr", "Cr", "Cr", "Cr", "Cr", "Cr", "Cr", "Cr", "Cr", "Ga", "Ga", "Ga", "Ga", "Cr", "Cr", "Cr", "Cr", "Cr", "Cr", "Cr", "Cr", "Cr", "Cr", "Cr", "Cr", "Ga", "Ga", "Ga", "Ga", "Cr", "Cr", "Cr", "Cr", "Cr", "Cr", "Cr", "Cr", "Cr", "Cr", "Cr", "Cr"], "cartesian_positions_angstrom": [[-1.204, 9.376, -16.803], [-1.204, 3.268, -16.803], [-3.373, 6.368, -16.795], [0.945, 6.369, -16.795], [3.104, 7.128, -15.848], [0.956, 8.618, -15.84], [-1.215, 7.128, -15.848], [0.955, 2.51, -15.842], [2.037, 4.82, -15.174], [-2.282, 4.82, -15.173], [-0.132, 10.926, -15.155], [-0.132, 4.819, -15.156], [-1.204, 8.691, -14.316], [-1.204, 2.586, -14.315], [-3.373, 7.049, -14.289], [0.947, 7.051, -14.288], [0.962, 9.431, -13.415], [0.962, 3.324, -13.416], [3.112, 6.281, -13.414], [-1.207, 6.282, -13.413], [1.077, 6.793, -11.349], [-3.245, 6.792, -11.348], [-0.056, 4.684, -9.893], [-0.057, 10.791, -9.893], [2.035, 9.134, -9.786], [2.034, 3.026, -9.786], [0.01, 6.08, -7.598], [0.01, 12.187, -7.598], [2.176, 7.645, -7.534], [-2.144, 7.644, -7.534], [-2.16, 9.162, -5.399], [0.0, 10.689, -5.399], [-2.16, 3.054, -5.399], [0.0, 4.581, -5.399], [-4.319, 6.108, -3.239], [-2.16, 7.635, -3.239], [0.0, 6.108, -3.239], [2.16, 7.635, -3.239], [2.16, 3.054, -1.08], [0.0, 10.689, -1.08], [-2.16, 3.054, -1.08], [0.0, 4.581, -1.08], [-4.319, 6.108, 1.08], [-2.16, 7.635, 1.08], [0.0, 6.108, 1.08], [2.16, 7.635, 1.08], [-2.16, 9.162, 3.239], [0.0, 10.689, 3.239], [-2.16, 3.054, 3.239], [0.0, 4.581, 3.239], [-4.319, 6.108, 5.399], [-2.16, 7.635, 5.399], [0.0, 6.108, 5.399], [2.16, 7.635, 5.399], [0.004, 10.638, 7.479], [2.133, 3.049, 7.557], [2.182, 9.157, 7.564], [-0.002, 4.595, 7.578], [4.21, 6.129, 9.547], [0.001, 6.178, 9.687], [-2.228, 7.608, 9.731], [2.142, 7.7, 9.761], [-1.051, 9.933, 11.012], [2.158, 8.37, 12.147], [-2.283, 8.177, 12.227], [-0.003, 5.403, 12.267], [0.116, 11.655, 12.404], [2.158, 4.593, 13.145], [-0.012, 9.152, 13.16], [-2.118, 4.576, 13.269], [-0.04, 3.093, 13.302], [1.105, 6.912, 14.021], [-1.087, 6.888, 14.057], [3.19, 6.917, 14.045], [-3.198, 6.934, 14.141], [2.156, 3.09, 14.708], [-2.179, 3.069, 14.733], [-0.017, 10.691, 14.77], [0.002, 4.588, 14.788], [2.158, 5.346, 15.692], [-2.164, 5.33, 15.717], [-0.016, 2.336, 15.733], [-0.016, 8.439, 15.69], [2.144, 7.64, 16.612], [-2.167, 7.64, 16.6], [-0.002, 0.028, 16.597], [-0.006, 6.145, 16.603], [-1.093, 9.946, 17.396], [-1.095, 3.84, 17.404], [1.073, 9.94, 17.39], [1.088, 3.84, 17.397], [-0.008, 1.543, 18.185], [-0.006, 7.657, 18.171], [2.154, 6.138, 18.169], [-2.169, 6.143, 18.181], [-2.165, 8.422, 19.086], [2.151, 8.421, 19.088], [-0.007, 11.471, 19.078], [-0.006, 5.368, 19.078], [2.153, 4.605, 19.986], [-2.166, 4.605, 19.986], [-0.007, 9.19, 19.982], [-0.006, 3.081, 19.982], [-1.084, 6.89, 20.77], [3.236, 6.892, 20.77], [1.07, 6.892, 20.772], [-3.25, 6.892, 20.767], [-0.01, 10.693, 21.566], [-0.009, 4.587, 21.564], [2.154, 3.095, 21.558], [-2.165, 3.095, 21.557]]}}], "notes_on_the_results": {"notes": ["in cell 2 the two interfaces together are rich in the semiconductor's anions, as the search could choose among a face's endings and add atoms; a real contact with fewer to draw on could have another barrier", "at electron barriers under 0.11 eV the Fermi level is inside r²SCAN's own conduction band, whose electrons may hold the barrier up", "the search could add or remove atoms at the chemical potentials given, as if from a reservoir, and the interface energy includes what that gained; had the two crystals been their only source, with pure elements left over, the same cells would give 1.65 J/m², or less if those elements reacted in turn"]}, "run_times": ["structure search with the learned potential PET-MAD, 3 runs (111 to 183 atoms): 754 to 1,375 s each on 16 vCPUs (AMD EPYC, Intel Xeon).", "r²SCAN relaxation in our DFT code, 2 runs (111 to 183 atoms): 91 to 1,190 s each on 16 vCPUs (AMD EPYC, Intel Xeon).", "r²SCAN single point in our DFT code (183 atoms): 329 s on 60 vCPUs (AMD EPYC).", "r²SCAN single point in our DFT code (111 atoms): 157 s on 16 vCPUs (AMD EPYC)."]}